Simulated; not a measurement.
{"formula": "Sb2S3", "space_group": "Pnma", "property": "the elastic constants, and the bulk, shear and Young's moduli", "method": {"name": "small strains, starting from the crystal as relaxed in vdW-DF-cx", "program": "VASP 6.6.1", "run_in": "vdW-DF-cx", "as_run": ["VASP strained the relaxed crystal, in vdW-DF-cx."], "by_quantity": ["bulk modulus: vdW-DF-cx, Hill's mean"], "in_general": "The cell is strained slightly along each independent direction, its atoms are relaxed, and the elastic constants are read from the stresses, in the ground state's own method and magnetic order. The moduli are Hill's means for a dense polycrystal at 0 K. They say how a perfect crystal gives at first, and nothing of when it yields or breaks. Our DFT code, VASP or ABINIT gives the forces and stresses, and our own scripts fit the constants to them. Outside our DFT code they also relax the atoms, and they correct VASP's stress for its cutoff.", "caveats": ["The moduli of chains, molecules or separate atoms can depend strongly on how dispersion forces are treated. In our tests on seven such crystals, rVV10 multiplied r²SCAN's bulk modulus by 1.0 to 2.1, most in a noble gas and least in those with hydrogen bonds."]}, "notes": ["VASP strained the relaxed crystal, in vdW-DF-cx.", "The moduli of chains, molecules or separate atoms can depend strongly on how dispersion forces are treated. In our tests on seven such crystals, rVV10 multiplied r²SCAN's bulk modulus by 1.0 to 2.1, most in a noble gas and least in those with hydrogen bonds."], "values": {"bulk_modulus_in_GPa": 33, "shear_modulus_in_GPa": 19, "Young's_modulus_in_GPa": 49}, "structure": {"cell": {"a": 11.227, "b": 3.846, "c": 10.979}, "sites": [["Sb", "4c", 0.022, 0.25, 0.1733], ["Sb", "4c", 0.3465, 0.25, 0.9652], ["S", "4c", 0.0503, 0.25, 0.6265], ["S", "4c", 0.2106, 0.25, 0.3061], ["S", "4c", 0.3748, 0.25, 0.5586]], "relaxed_in": "vdW-DF-cx", "starting_structure": "a measured one from the Crystallography Open Database"}, "notes_on_the_results": {"notes": ["Elastic constants in GPa (atoms relaxed under strains of about 1%, x along a and y in the plane of a and b): C₁₁ = 40.3, C₁₂ = 19.2, C₁₃ = 15.6, C₂₂ = 95.9, C₂₃ = 29.8, C₃₃ = 60.2, C₄₄ = 33.3, C₅₅ = 17.7, C₆₆ = 10.5.", "A polycrystal, by Hill's mean: bulk modulus 33.4 GPa, shear modulus 19.3 GPa, Young's modulus 48.6 GPa, Poisson's ratio 0.26."]}, "run_times": {"this_calculation": ["The learned potential PET-OMat, finite-difference Hessian to precondition DFT's relaxation, 7 runs (20 atoms): 9 to 14 s each on 4 vCPUs (Intel Xeon), summing to 81 s.", "VASP, vdW-DF-cx relaxation in a fixed cell for the elastic constants, 7 runs (20 atoms, 40 k-points): from 4.2 min (2 steps) to 14 min (8 steps) on 32 vCPUs, summing to 59 min.", "Together these used 31 vCPU-hours."]}}